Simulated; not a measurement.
{"series": "A free film of polar orthorhombic (Pca2₁) ZrO2 with (001) faces, at its crystal's own lattice, bare", "what_changes": "the thickness", "about": "These values are gathered from the members' own records, and the series may have further members that aren't given here. A pair of members is compared in the methods that have both. The methods disagree on it if two put it in opposite orders, each by more than any stated margin, and it's otherwise too close to tell if one is within that margin. Signs are counted likewise. A percentage is null where the mean size is within the margin. Agreement between methods doesn't show that they're right.", "quantities": [{"quantity": "the film's energy over the compound's usual crystal, in meV per cation", "methods_and_checks": ["Single points, in VASP unless another code is named, on r²SCAN+rVV10 structures that the learned potential PET-MAD searched, at 0 K with static nuclei. One-shot HSE06 is HSE06's energy and levels on r²SCAN+rVV10's orbitals, without self-consistency. r²SCAN+rVV10's bare surface energies, as means over Wulff shapes, against 17 measured on oxides, nearly all by calorimetry on powders: 28% off on average (our mark is 25%), and 7 are too large in size; the changes between them are 79% off (mark 50%), and 37 of 49 go the right way. This missed our marks. The measurements disagree too: monoclinic ZrO2 has 3.45 J/m² by its heat of solution (Radha et al., 2009), and 1.93 by that of adsorbing water (Drazin and Castro, 2015). r²SCAN+rVV10's shifts of the outer atoms, against 18 from diffraction on TiO2, Al2O3, MgO and ZnO: 64% off on average (our mark is 40%), and 12 are too large in size; 16 of 18 have the right sign. This missed our marks. A search with twice the effort, from another seed, found a lower form, by over 0.02 J/m², in 0 of 40 bare films that keep their phase. The largest gain was 0.00 J/m², or 0% of their mean surface energy. The records give the forms so found, but a film with no such start may have missed as much."], "members": [{"member": "2 layers", "note": "It has left its phase, as it was cut.", "r²SCAN+rVV10": 1333.7, "r²SCAN": 1148.5, "PBEsol": 1106.5, "LDA": 1330.9, "one-shot HSE06": 1033.1, "HSE06": 1034.3}, {"member": "3 layers", "note": "A film that we count as having left this phase is 0.75 J/m² lower in r²SCAN+rVV10. Its faces have over 11 μC/cm² of uncancelled charge. Any faces with which it leaves its phase are passed over, so its faces needn't be those that it has at other thicknesses.", "r²SCAN+rVV10": 1381.4, "r²SCAN": 1266.2, "PBEsol": 1202.9, "LDA": 1326.6, "one-shot HSE06": 1209.6, "HSE06": 1209.7}, {"member": "4 layers", "note": "It has left its phase, as it was cut.", "r²SCAN+rVV10": 752.6, "r²SCAN": 653.7, "PBEsol": 637.6, "LDA": 756.0, "one-shot HSE06": 609.6, "HSE06": 609.9}, {"member": "5 layers", "note": "It has left its phase, as it was cut.", "r²SCAN+rVV10": 638.4, "r²SCAN": 556.9, "PBEsol": 548.5, "LDA": 651.0, "one-shot HSE06": 521.4, "HSE06": 521.9}, {"member": "6 layers", "note": "It has left its phase, as it was cut, and its middle fits the monoclinic (P2₁/c) crystal.", "r²SCAN+rVV10": 512.9, "r²SCAN": 446.0, "PBEsol": 433.6, "LDA": 511.4, "one-shot HSE06": 416.8, "HSE06": 416.9}, {"member": "7 layers", "note": "It has left its phase, as it was cut, and its middle fits the monoclinic (P2₁/c) crystal.", "r²SCAN+rVV10": 441.1, "r²SCAN": 383.8, "PBEsol": 372.5, "LDA": 438.3, "one-shot HSE06": 358.8, "HSE06": 358.9}, {"member": "8 layers", "note": "It has left its phase, as it was cut, and its middle fits the monoclinic (P2₁/c) crystal.", "r²SCAN+rVV10": 387.0, "r²SCAN": 337.5, "PBEsol": 326.7, "LDA": 383.0, "one-shot HSE06": 315.5, "HSE06": 315.6}, {"member": "12 layers", "note": "It has left its phase, as it was cut, and its middle fits the monoclinic (P2₁/c) crystal.", "r²SCAN+rVV10": 301.3, "r²SCAN": 265.4, "PBEsol": 261.2, "LDA": 306.2, "one-shot HSE06": 250.6}], "agreement": {"margin": 3.0, "all methods": {"on_each_member's_sign": {"agree": 8, "disagree": 0}, "on_each_pair's_order": {"agree": 27, "disagree": 1}}, "r²SCAN against r²SCAN+rVV10": {"on_each_member's_sign": {"agree": 8, "disagree": 0}, "on_each_pair's_order": {"agree": 28, "disagree": 0}, "mean_difference": -86.3, "mean_absolute_difference_as_percent_of_the_mean_size": 12.0, "mean_absolute_difference_in_changes_between_members_as_percent_of_their_mean_size": 11.3}, "PBEsol against r²SCAN+rVV10": {"on_each_member's_sign": {"agree": 8, "disagree": 0}, "on_each_pair's_order": {"agree": 28, "disagree": 0}, "mean_difference": -107.0, "mean_absolute_difference_as_percent_of_the_mean_size": 14.9, "mean_absolute_difference_in_changes_between_members_as_percent_of_their_mean_size": 15.4}, "LDA against r²SCAN+rVV10": {"on_each_member's_sign": {"agree": 8, "disagree": 0}, "on_each_pair's_order": {"agree": 27, "disagree": 1}, "mean_difference": -5.63, "mean_absolute_difference_as_percent_of_the_mean_size": 1.5, "mean_absolute_difference_in_changes_between_members_as_percent_of_their_mean_size": 4.0}, "one-shot HSE06 against r²SCAN+rVV10": {"on_each_member's_sign": {"agree": 8, "disagree": 0}, "on_each_pair's_order": {"agree": 28, "disagree": 0}, "mean_difference": -129.0, "mean_absolute_difference_as_percent_of_the_mean_size": 18.0, "mean_absolute_difference_in_changes_between_members_as_percent_of_their_mean_size": 18.4}, "HSE06 against r²SCAN+rVV10": {"on_each_member's_sign": {"agree": 7, "disagree": 0}, "on_each_pair's_order": {"agree": 21, "disagree": 0}, "mean_difference": -140.0, "mean_absolute_difference_as_percent_of_the_mean_size": 18.0, "mean_absolute_difference_in_changes_between_members_as_percent_of_their_mean_size": 18.2}}}, {"quantity": "the film's gap, in eV", "methods_and_checks": ["Single points, in VASP unless another code is named, on r²SCAN+rVV10 structures that the learned potential PET-MAD searched, at 0 K with static nuclei. One-shot HSE06 is HSE06's energy and levels on r²SCAN+rVV10's orbitals, without self-consistency. The crystals' ionisation energies in HSE06, one-shot or self-consistent, against 9 from photoemission on oxides and GaN: 7% off on average (our mark is 10%), and 3 are too large in size; the changes between them are 71% off (mark 50%), and 24 of 27 go the right way. This missed our marks. A search with twice the effort, from another seed, found a lower form, by over 0.02 J/m², in 0 of 40 bare films that keep their phase. The largest gain was 0.00 J/m², or 0% of their mean surface energy. The records give the forms so found, but a film with no such start may have missed as much. One-shot gaps are wider than self-consistent ones by 10% in TiO2, 32% in CeO2, and within 5% of them in our other compounds that had both."], "members": [{"member": "2 layers", "note": "It has left its phase, as it was cut.", "r²SCAN+rVV10": 4.41, "one-shot HSE06": 5.62, "HSE06": 5.51}, {"member": "3 layers", "note": "A film that we count as having left this phase is 0.75 J/m² lower in r²SCAN+rVV10. Its faces have over 11 μC/cm² of uncancelled charge. Any faces with which it leaves its phase are passed over, so its faces needn't be those that it has at other thicknesses.", "r²SCAN+rVV10": 2.73, "one-shot HSE06": 3.77, "HSE06": 3.54}, {"member": "4 layers", "note": "It has left its phase, as it was cut.", "r²SCAN+rVV10": 3.99, "one-shot HSE06": 5.19, "HSE06": 5.06}, {"member": "5 layers", "note": "It has left its phase, as it was cut.", "r²SCAN+rVV10": 3.96, "one-shot HSE06": 5.17, "HSE06": 5.05}, {"member": "6 layers", "note": "It has left its phase, as it was cut, and its middle fits the monoclinic (P2₁/c) crystal.", "r²SCAN+rVV10": 3.98, "one-shot HSE06": 5.18, "HSE06": 5.06}, {"member": "7 layers", "note": "It has left its phase, as it was cut, and its middle fits the monoclinic (P2₁/c) crystal.", "r²SCAN+rVV10": 3.96, "one-shot HSE06": 5.17, "HSE06": 5.04}, {"member": "8 layers", "note": "It has left its phase, as it was cut, and its middle fits the monoclinic (P2₁/c) crystal.", "r²SCAN+rVV10": 3.94, "one-shot HSE06": 5.14, "HSE06": 5.02}, {"member": "12 layers", "note": "It has left its phase, as it was cut, and its middle fits the monoclinic (P2₁/c) crystal.", "r²SCAN+rVV10": 3.93, "one-shot HSE06": 5.14}], "agreement": {"margin": 0.05, "all methods": {"on_each_member's_sign": {"agree": 8, "disagree": 0}, "on_each_pair's_order": {"agree": 13, "disagree": 0, "too_close_to_tell": 15}}, "one-shot HSE06 against r²SCAN+rVV10": {"on_each_member's_sign": {"agree": 8, "disagree": 0}, "on_each_pair's_order": {"agree": 13, "disagree": 0, "too_close_to_tell": 15}, "mean_difference": 1.18, "mean_absolute_difference_as_percent_of_the_mean_size": 30.7, "mean_absolute_difference_in_changes_between_members_as_percent_of_their_mean_size": 10.5}, "HSE06 against r²SCAN+rVV10": {"on_each_member's_sign": {"agree": 7, "disagree": 0}, "on_each_pair's_order": {"agree": 11, "disagree": 0, "too_close_to_tell": 10}, "mean_difference": 1.04, "mean_absolute_difference_as_percent_of_the_mean_size": 27.1, "mean_absolute_difference_in_changes_between_members_as_percent_of_their_mean_size": 17.6}}}, {"quantity": "the vacuum's level beside the polarisation's negative face, over that beside its positive one, in eV", "methods_and_checks": ["Single points, in VASP unless another code is named, on r²SCAN+rVV10 structures that the learned potential PET-MAD searched, at 0 K with static nuclei. One-shot HSE06 is HSE06's energy and levels on r²SCAN+rVV10's orbitals, without self-consistency. It hasn't been checked against measurements. A search with twice the effort, from another seed, found a lower form, by over 0.02 J/m², in 0 of 40 bare films that keep their phase. The largest gain was 0.00 J/m², or 0% of their mean surface energy. The records give the forms so found, but a film with no such start may have missed as much."], "members": [{"member": "2 layers", "note": "It has left its phase, as it was cut.", "r²SCAN+rVV10": 0.0, "r²SCAN": 0.0, "PBEsol": 0.0, "LDA": 0.0}, {"member": "3 layers", "note": "A film that we count as having left this phase is 0.75 J/m² lower in r²SCAN+rVV10. Its faces have over 11 μC/cm² of uncancelled charge. Any faces with which it leaves its phase are passed over, so its faces needn't be those that it has at other thicknesses.", "r²SCAN+rVV10": 2.25, "r²SCAN": 2.26, "PBEsol": 2.05, "LDA": 2.06}, {"member": "4 layers", "note": "It has left its phase, as it was cut.", "r²SCAN+rVV10": 0.0, "r²SCAN": 0.0, "PBEsol": 0.0, "LDA": 0.0}, {"member": "5 layers", "note": "It has left its phase, as it was cut.", "r²SCAN+rVV10": 0.04, "r²SCAN": 0.04, "PBEsol": 0.03, "LDA": 0.04}, {"member": "6 layers", "note": "It has left its phase, as it was cut, and its middle fits the monoclinic (P2₁/c) crystal.", "r²SCAN+rVV10": 0.0, "r²SCAN": 0.0, "PBEsol": 0.0, "LDA": 0.0}, {"member": "7 layers", "note": "It has left its phase, as it was cut, and its middle fits the monoclinic (P2₁/c) crystal.", "r²SCAN+rVV10": -0.02, "r²SCAN": -0.02, "PBEsol": -0.02, "LDA": -0.02}, {"member": "8 layers", "note": "It has left its phase, as it was cut, and its middle fits the monoclinic (P2₁/c) crystal.", "r²SCAN+rVV10": 0.0, "r²SCAN": 0.0, "PBEsol": 0.0, "LDA": 0.0}, {"member": "12 layers", "note": "It has left its phase, as it was cut, and its middle fits the monoclinic (P2₁/c) crystal.", "r²SCAN+rVV10": 0.01, "r²SCAN": 0.01, "PBEsol": 0.0, "LDA": 0.01}], "agreement": {"margin": 0.05, "all methods": {"on_each_member's_sign": {"agree": 1, "disagree": 0, "too_close_to_tell": 7}, "on_each_pair's_order": {"agree": 7, "disagree": 0, "too_close_to_tell": 21}}, "r²SCAN against r²SCAN+rVV10": {"on_each_member's_sign": {"agree": 1, "disagree": 0, "too_close_to_tell": 7}, "on_each_pair's_order": {"agree": 8, "disagree": 0, "too_close_to_tell": 20}, "mean_difference": 0.00125, "mean_absolute_difference_as_percent_of_the_mean_size": 0.4, "mean_absolute_difference_in_changes_between_members_as_percent_of_their_mean_size": 0.4}, "PBEsol against r²SCAN+rVV10": {"on_each_member's_sign": {"agree": 1, "disagree": 0, "too_close_to_tell": 7}, "on_each_pair's_order": {"agree": 7, "disagree": 0, "too_close_to_tell": 21}, "mean_difference": -0.0275, "mean_absolute_difference_as_percent_of_the_mean_size": 9.5, "mean_absolute_difference_in_changes_between_members_as_percent_of_their_mean_size": 9.2}, "LDA against r²SCAN+rVV10": {"on_each_member's_sign": {"agree": 1, "disagree": 0, "too_close_to_tell": 7}, "on_each_pair's_order": {"agree": 8, "disagree": 0, "too_close_to_tell": 20}, "mean_difference": -0.0237, "mean_absolute_difference_as_percent_of_the_mean_size": 8.2, "mean_absolute_difference_in_changes_between_members_as_percent_of_their_mean_size": 8.3}}}]}